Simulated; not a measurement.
{"title": "Dissociative adsorption, on bare Ge(100), with buckled dimers (p(2×2)): MeOH dissociates at a bond to H", "sort": "dissociative adsorption", "process": "Steps of this sort occur in chemical vapour and atomic layer deposition. These molecules and this surface are one of many combinations that were calculated for comparison, and need not be a working process.", "equation": "MeOH → OMe* + H*", "notation": "A star marks what is bound to the surface.", "surface": "bare Ge(100), with buckled dimers (p(2×2))", "molecules": ["MeOH, methanol"], "series": [{"series": "on several surfaces: MeOH dissociates at a bond to H", "what_changes": "the surface", "here": "bare Ge(100), with buckled dimers (p(2×2))"}, {"series": "on bare Ge(100), with buckled dimers (p(2×2)): HY dissociates at a bond to H", "what_changes": "the molecule HY", "here": "MeOH"}], "method": {"slab": "The slab was cut from the bulk crystal, with 7 atomic layers and an H-capped back. The lowest 2 layers and their H are held. The cell has r²SCAN+rVV10's own lattice constants. The p(2×2) buckling stands in for the real face's closely related c(4×2). For this record DFT relaxed all but the 32 held atoms of the slab's 72 (Ge₅₆H₁₆), in a periodic cell of 11.31 by 11.31 Å at 90° (1.28 nm²) that is 25 Å high.", "dft": "Plane-wave PAW DFT in our DFT code, with a cutoff of 540 eV (around which the plane waves fade out), a 2×2 mesh of k-points shifted from Γ by 0.5 and 0.5 of a step, Gaussian smearing of 0.01 eV and a dipole correction. Each gas is one molecule in a box, at the same cutoff. Structures were converged on r²SCAN+rVV10's own forces, to 0.03 eV/Å unless a doubt says otherwise, by our optimiser, in which a learned potential only chooses the next point. Each energy is then a single point with a search for lower electronic states, magnetic ones included. The values in HSE06-D3(BJ), rev-vdW-DF2 and RPBE are such single points on r²SCAN+rVV10's structures, and not those methods' own minima or saddles. RPBE has no dispersion term, so can put a state that dispersion binds, as it does a large adsorbed molecule, far too high.", "search": "Paths were searched with the potential PET-MAD (PET-MAD-S 1.6, learned from r²SCAN without spin), with D3(BJ) added. From 4 choices of reacting atoms it relaxed 215 poses with the bonds half made, tried to climb from 32 of them to saddles, and drove the bonds from 20 other starts, and found 50 paths, repeats included. The choices were of these sorts: with the molecule's H brought to a Ge atom bonded to three Ge, and its O to a Ge atom bonded to three Ge, across the bond between those; with the molecule's H brought to a Ge atom bonded to three Ge, and its O to a Ge atom bonded to three Ge. A second learned potential made 159 further searches for saddles and relaxed 200 poses of the adsorbed gas. 6 of the lowest paths were then tried in DFT. The record gives one that runs downhill from the gas if there is one, and otherwise the lowest, preferring those without side reactions. Each saddle has a negative curvature in DFT, and was followed down on both sides. A lower path, or another reaction altogether, may exist. Any barrier between the gas and the path's start wasn't searched for in DFT.", "zero_point_terms": "They are harmonic, from the vibrations of 13 atoms at and around the reacting bonds, with all the others held. Each is for r²SCAN+rVV10's own states, and needn't suit a method whose value is between others.", "warnings": "The optimiser's points go through the program's interface for dynamics, which can warn of a trajectory's energy whenever the search jumps to an unrelated structure. A real change of electronic state at a given structure shows against its single point, and is then listed as a doubt."}, "known_errors": ["This sort of step missed our check against measurements. Against 2 measured activation energies of water's and methanol's sticking on Si(001), with zero-point terms added, r²SCAN+rVV10 was off by 0.45 eV on average (123% of their mean size), and too low in each. On the same structures the error was 0.27 eV (74%) in HSE06-D3(BJ), 0.33 eV (92%) in rev-vdW-DF2, 0.15 eV (40%) in RPBE. An apparent activation energy of sticking is only a rough measure of the saddle's energy from the gas. No precursor was checked.", "In 97 random steps of this kind, searched with one potential, a second search with twice the tries found a path more than 0.1 eV lower, or one with no barrier, in 16, where barriers averaged 0.9 eV. Three slower ones hadn't ended, and neither search can find a mechanism that wasn't among its routes.", "On our structures, mostly of non-metals, VASP's single points repeated 133 of r²SCAN+rVV10's barriers to 0.008 eV on average (1% of their mean size), and 159 reaction energies to 0.012 eV (1%). A finer k-mesh moved such values by under 0.01 eV on average (under 1%), and by 0.17 eV at most.", "Energies are electronic ones, extrapolated to no smearing, with no zero-point, thermal or entropy terms and no spin–orbit coupling. They hold for this slab and coverage, and the slab's size wasn't varied for this case."], "reacting_bonds": {"site_and_mechanism": "with the molecule's H brought to a Ge atom bonded to three Ge, and its O to a Ge atom bonded to three Ge", "bonds_to_form": ["H78–Ge52", "O74–Ge53"], "bonds_to_break": ["H78–O74"]}, "outcome": "One saddle was found on the path.", "values": [{"quantity": "barrier", "definition": "The energy of the saddle less that of the path's start.", "eV": {"r²SCAN+rVV10": 0.83, "HSE06-D3(BJ)": 1.02, "rev-vdW-DF2": 0.78, "RPBE": 0.86}, "agreement": "The slab's 3 methods with dispersion span 0.24 eV, or 29% of r²SCAN+rVV10's value.", "zero_point_term_to_add_eV": {"r²SCAN+rVV10": -0.19}}, {"quantity": "saddle's energy from the gas", "definition": "The energy of the saddle less that of the reactants apart. It's negative where the saddle lies below the gas's level.", "eV": {"r²SCAN+rVV10": -0.05, "HSE06-D3(BJ)": 0.21, "rev-vdW-DF2": 0.1, "RPBE": 0.73}, "agreement": "The slab's 3 methods with dispersion disagree on the sign, and span 0.26 eV. RPBE, without dispersion, has the opposite sign to r²SCAN+rVV10.", "zero_point_term_to_add_eV": {"r²SCAN+rVV10": -0.11}}, {"quantity": "reverse barrier", "definition": "The energy of the saddle less that of the path's end.", "eV": {"r²SCAN+rVV10": 1.22, "HSE06-D3(BJ)": 1.31, "rev-vdW-DF2": 1.02, "RPBE": 1.1}, "agreement": "The slab's 3 methods with dispersion span 0.29 eV, or 24% of r²SCAN+rVV10's value.", "zero_point_term_to_add_eV": {"r²SCAN+rVV10": -0.06}}, {"quantity": "adsorption energy", "definition": "The energy of the path's start less that of the reactants apart. It's negative where the gas binds, before it reacts. Only places near the reacting sites were searched.", "eV": {"r²SCAN+rVV10": -0.89, "HSE06-D3(BJ)": -0.81, "rev-vdW-DF2": -0.68, "RPBE": -0.13}, "agreement": "The slab's 3 methods with dispersion agree on the sign, and span 0.21 eV, or 24% of r²SCAN+rVV10's value. RPBE, without dispersion, has the same sign as r²SCAN+rVV10.", "zero_point_term_to_add_eV": {"r²SCAN+rVV10": 0.07}}, {"quantity": "reaction energy", "definition": "The energy of the path's end less that of the reactants apart. It's negative where the step releases energy. The product is the minimum in which this path ends, and may not be the lowest.", "eV": {"r²SCAN+rVV10": -1.28, "HSE06-D3(BJ)": -1.09, "rev-vdW-DF2": -0.92, "RPBE": -0.37}, "agreement": "The slab's 3 methods with dispersion agree on the sign, and span 0.36 eV, or 28% of r²SCAN+rVV10's value. RPBE, without dispersion, has the same sign as r²SCAN+rVV10.", "zero_point_term_to_add_eV": {"r²SCAN+rVV10": -0.05}}, {"quantity": "reaction energy to the lowest product found", "definition": "The same equation's energy, to the lowest product of a separate search over sites and conformers, which a learned potential proposed and DFT relaxed. No path to that product was calculated. This case's series take this value. Its route or site, before it relaxed: with the molecule's H brought to a Ge atom bonded to three Ge, and its O to a Ge atom bonded to three Ge, across the bond between those. In it Ge49 is bonded to H78, Ge42, Ge41 and Ge52; Ge52 is bonded to O74, Ge44, Ge45 and Ge49; O74 is bonded to C73 and Ge52; H78 is bonded to Ge49.", "eV": {"r²SCAN+rVV10": -1.46, "HSE06-D3(BJ)": -1.31, "rev-vdW-DF2": -1.09, "RPBE": -0.6}, "agreement": "The slab's 3 methods with dispersion agree on the sign, and span 0.37 eV, or 25% of r²SCAN+rVV10's value. RPBE, without dispersion, has the same sign as r²SCAN+rVV10."}], "rate_constants": {"about": "log₁₀ of rates in s⁻¹ over one saddle at one site, by harmonic transition-state theory. Each takes its method's energies, and r²SCAN+rVV10's quantum vibrations of the atoms that the zero-point terms cover, with those under 50 cm⁻¹ raised to that. The spread is that of the methods with dispersion. It isn't the whole error, since tunnelling, other paths, anharmonic motion and the other atoms' entropy are left out. None is given where a barrier is too low for the theory, or from a molecule that the method binds by under 3kT. They haven't been checked against measurements, and aren't rates of growth or etching.", "tables": [{"of": "From the gas over the saddle. It's for a free site and an ideal gas at 1 Torr, and holds while adsorbed molecules mostly desorb again. None is given where they would mostly fill the site.", "rates": [{"celsius": 100, "log10_per_second": {"r²SCAN+rVV10": 2.8, "HSE06-D3(BJ)": -0.8, "rev-vdW-DF2": 0.7, "RPBE": -7.8}, "spread_in_decades": 3.6}, {"celsius": 200, "log10_per_second": {"r²SCAN+rVV10": 2.4, "HSE06-D3(BJ)": -0.5, "rev-vdW-DF2": 0.7, "RPBE": -6.0}, "spread_in_decades": 2.9}, {"celsius": 300, "log10_per_second": {"r²SCAN+rVV10": 2.1, "HSE06-D3(BJ)": -0.2, "rev-vdW-DF2": 0.8, "RPBE": -4.8}, "spread_in_decades": 2.3}, {"celsius": 400, "log10_per_second": {"r²SCAN+rVV10": 2.0, "HSE06-D3(BJ)": 0.0, "rev-vdW-DF2": 0.8, "RPBE": -3.9}, "spread_in_decades": 2.0}]}, {"of": "From the path's start over the saddle. The molecule can desorb instead, so this doesn't rank gases by how readily they react.", "rates": [{"celsius": 100, "log10_per_second": {"r²SCAN+rVV10": 3.4, "HSE06-D3(BJ)": 0.9, "rev-vdW-DF2": 4.1, "RPBE": null}, "spread_in_decades": 3.2}, {"celsius": 200, "log10_per_second": {"r²SCAN+rVV10": 5.3, "HSE06-D3(BJ)": 3.3, "rev-vdW-DF2": 5.9, "RPBE": null}, "spread_in_decades": 2.6}, {"celsius": 300, "log10_per_second": {"r²SCAN+rVV10": 6.5, "HSE06-D3(BJ)": 4.8, "rev-vdW-DF2": 7.0, "RPBE": null}, "spread_in_decades": 2.2}, {"celsius": 400, "log10_per_second": {"r²SCAN+rVV10": 7.4, "HSE06-D3(BJ)": 6.0, "rev-vdW-DF2": 7.8, "RPBE": null}, "spread_in_decades": 1.8}]}, {"of": "Backwards from the path's end over the saddle.", "rates": [{"celsius": 100, "log10_per_second": {"r²SCAN+rVV10": -3.1, "HSE06-D3(BJ)": -4.2, "rev-vdW-DF2": -0.4, "RPBE": -1.4}, "spread_in_decades": 3.8}, {"celsius": 200, "log10_per_second": {"r²SCAN+rVV10": 0.3, "HSE06-D3(BJ)": -0.6, "rev-vdW-DF2": 2.4, "RPBE": 1.6}, "spread_in_decades": 3.0}, {"celsius": 300, "log10_per_second": {"r²SCAN+rVV10": 2.5, "HSE06-D3(BJ)": 1.8, "rev-vdW-DF2": 4.3, "RPBE": 3.6}, "spread_in_decades": 2.5}, {"celsius": 400, "log10_per_second": {"r²SCAN+rVV10": 4.1, "HSE06-D3(BJ)": 3.4, "rev-vdW-DF2": 5.6, "RPBE": 5.0}, "spread_in_decades": 2.2}]}]}, "states": {"about": "All of these are r²SCAN+rVV10's, unless a key names another method. An atom's number is its place in the cell, and a bonded neighbour is any atom within about 1.3 times the sum of the covalent radii, which at a saddle can be a mere contact. Energies count from the surface before the step, with any arriving gas far away. An imaginary wavenumber is from DFT's curvature along a direction that the optimiser's model gave, so its size is a lower limit. Stiff vibrations are the harmonic ones above 1300 cm⁻¹, of the atoms around the reacting bonds alone. Bader's charges are left out where their basins were doubtful, and on a slab with covalent bonds between like atoms, where their signs can mislead. Löwdin's are on another scale, and are too positive by the electrons that their orbitals miss, as their mean shows. A slab's gap and edges are those of the whole thin slab at its k-points, surface states and underside included, so they aren't the material's own. Those points omit Γ, so they can overstate even the slab's gap, and serve only to compare states. Where a molecule has no bound empty level, its LUMO is a state of its box. The dipole is the whole cell's, and is positive where its positive end is on top.", "in_order": [{"state": "the surface before the step", "is": "a minimum", "bonded_neighbours_Å": {"Ge52": "Ge44 2.53, Ge45 2.53, Ge49 2.53", "Ge53": "Ge46 2.44, Ge45 2.44, Ge50 2.53"}, "loewdin_charges_e": {"Ge52": -0.09, "Ge53": 0.2, "mean of all atoms": 0.03}, "gap_eV": {"r²SCAN+rVV10": 0.42, "HSE06-D3(BJ)": 0.76}, "band_edges_from_the_vacuum_eV": {"r²SCAN+rVV10": {"highest_filled": -5.0, "lowest_empty": -4.58}, "HSE06-D3(BJ)": {"highest_filled": -5.1, "lowest_empty": -4.34}}, "dipole_e_Å": -0.15}, {"state": "the arriving gas", "is": "a molecule of CH₄O", "lengths_Å": {"H78–O74": 0.96}, "stiff_vibrations_per_cm": [1376, 1474, 1495, 1508, 2990, 3036, 3114, 3831], "bonded_neighbours_Å": {"O74": "H78 0.96, C73 1.42", "H78": "O74 0.96"}, "loewdin_charges_e": {"O74": -0.55, "H78": 0.42, "mean of all atoms": 0.05}, "homo_lumo_gap_eV": {"r²SCAN+rVV10": 6.43, "HSE06-D3(BJ)": 7.07}}, {"state": "the path's start", "is": "a minimum", "energy_eV": -0.89, "lengths_Å": {"H78–Ge52": 3.36, "O74–Ge53": 2.13, "H78–O74": 0.97}, "stiff_vibrations_per_cm": [1347, 1447, 1477, 1484, 3034, 3125, 3152, 3694], "bonded_neighbours_Å": {"Ge52": "Ge49 2.52, Ge44 2.52, Ge45 2.53", "Ge53": "O74 2.13, Ge46 2.46, Ge45 2.47, Ge50 2.55", "O74": "H78 0.97, C73 1.45, Ge53 2.13", "H78": "O74 0.97"}, "loewdin_charges_e": {"Ge52": -0.19, "Ge53": 0.28, "O74": -0.43, "H78": 0.43, "mean of all atoms": 0.03}, "gap_eV": {"r²SCAN+rVV10": 0.49, "HSE06-D3(BJ)": 0.84}, "dipole_e_Å": 0.21}, {"state": "the saddle", "is": "a saddle", "energy_eV": -0.05, "lengths_Å": {"H78–Ge52": 1.75, "O74–Ge53": 1.94, "H78–O74": 1.45}, "angles_deg": {"O74–H78–Ge52": 151, "H78–O74–Ge53": 104}, "imaginary_wavenumber_per_cm": 1112, "stiff_vibrations_per_cm": [1451, 1478, 1481, 2971, 3059, 3098], "bonded_neighbours_Å": {"Ge52": "H78 1.75, Ge45 2.47, Ge49 2.49, Ge44 2.51", "Ge53": "O74 1.94, Ge45 2.45, Ge46 2.53, Ge50 2.57", "O74": "C73 1.43, Ge53 1.94", "H78": "Ge52 1.75"}, "loewdin_charges_e": {"Ge52": -0.08, "Ge53": 0.37, "O74": -0.46, "H78": 0.16, "mean of all atoms": 0.03}, "gap_eV": {"r²SCAN+rVV10": 0.51, "HSE06-D3(BJ)": 0.86}, "dipole_e_Å": -0.05}, {"state": "the path's end", "is": "a minimum", "energy_eV": -1.28, "lengths_Å": {"H78–Ge52": 1.54, "O74–Ge53": 1.8, "H78–O74": 4.07}, "stiff_vibrations_per_cm": [1453, 1475, 1478, 2061, 2927, 2968, 3073], "bonded_neighbours_Å": {"Ge52": "H78 1.54, Ge44 2.45, Ge45 2.45, Ge49 2.50", "Ge53": "O74 1.80, Ge45 2.48, Ge46 2.48, Ge50 2.56", "O74": "C73 1.41, Ge53 1.80", "H78": "Ge52 1.54"}, "loewdin_charges_e": {"Ge52": 0.11, "Ge53": 0.47, "O74": -0.53, "H78": -0.01, "mean of all atoms": 0.03}, "gap_eV": {"r²SCAN+rVV10": 0.47, "HSE06-D3(BJ)": 0.81}, "dipole_e_Å": -0.21}]}, "structures": {"about": "Positions in Å of the reacting groups and the atoms that hold them, with the vacuum along +z. The slab is periodic in its plane, so two bonded atoms may be printed a cell apart. The minima and saddles are r²SCAN+rVV10's.", "the path's start": "Ge44 7.13 1.57 14.07; Ge45 9.74 4.25 14.00; Ge46 12.75 7.23 14.06; Ge49 6.36 4.96 14.83; Ge50 8.90 8.05 15.68; Ge52 8.08 3.30 15.64; Ge53 10.65 6.32 14.98; C73 12.16 4.58 16.97; O74 11.13 5.60 16.93; H75 13.06 5.06 16.56; H76 12.33 4.28 18.00; H77 11.88 3.73 16.35; H78 10.30 5.22 17.27", "the saddle": "Ge44 7.16 1.51 14.14; Ge45 9.76 4.32 13.73; Ge46 12.68 7.13 14.21; Ge49 6.31 5.02 14.80; Ge50 8.84 8.01 15.72; Ge52 8.14 3.45 15.38; Ge53 10.54 6.17 15.15; C73 11.48 4.18 16.98; O74 10.40 5.08 16.75; H75 12.41 4.74 17.11; H76 11.28 3.61 17.89; H77 11.61 3.48 16.14; H78 9.28 4.20 16.49", "the path's end": "Ge44 7.03 1.43 13.97; Ge45 9.89 4.33 14.04; Ge46 12.68 7.18 14.08; Ge49 6.22 5.09 14.81; Ge50 8.87 8.08 15.73; Ge52 7.97 3.34 15.19; Ge53 10.68 6.32 15.29; C73 12.20 4.82 17.01; O74 11.18 5.79 16.94; H75 13.12 5.15 16.51; H76 12.42 4.63 18.06; H77 11.89 3.87 16.54; H78 8.16 3.07 16.69"}, "run_times": ["search for the step's paths with the learned potential PET-MAD and D3(BJ) (78 atoms): 2,421 s on 16 vCPUs (AMD EPYC).", "first guesses at the step's saddles with the learned potential PET-MAD and D3(BJ) (78 atoms): 203 s on 16 vCPUs (AMD EPYC).", "searches for saddles and their ends with a learned potential, and not DFT, 3 runs (78 atoms): 10 to 190 s each on one shared H100.", "turning groups about their bonds, with no energies: 2 s on 4 vCPUs (AMD EPYC).", "relaxations with a learned potential, and not DFT, 2 runs (78 atoms): 34 to 39 s each on one shared H100.", "checks of the proposed structures with the learned potential PET-MAD and D3(BJ), 2 runs (78 atoms): 14 to 131 s each on 8 vCPUs (AMD EPYC, Intel Xeon).", "r²SCAN+rVV10 relaxation in our DFT code, with the learned potential PET-MAD choosing the steps, 9 runs (72 to 78 atoms): 68 to 227 s each on 16 vCPUs (AMD EPYC, Intel Xeon).", "r²SCAN+rVV10 single point in our DFT code, with a search for lower electronic states, 12 runs (72 to 78 atoms): 158 to 829 s each on 16 vCPUs (AMD EPYC, AMD EPYC 9755, Intel Xeon).", "r²SCAN+rVV10 relaxation of a molecule in our DFT code, with the learned potential PET-MAD choosing the steps (6 atoms): 16 s on 8 vCPUs (AMD EPYC).", "r²SCAN+rVV10 single point of a molecule in our DFT code, with a search for lower electronic states (6 atoms): 18 s on 8 vCPUs (AMD EPYC).", "r²SCAN+rVV10 search for saddles and their ends in our DFT code, with the learned potential PET-MAD choosing the steps (78 atoms): 2,139 s on 16 vCPUs (Intel Xeon).", "search for the lowest product with the learned potential PET-MAD and D3(BJ) (78 atoms): 251 s on 16 vCPUs (AMD EPYC).", "rev-vdW-DF2 single point in our DFT code, with a search for lower electronic states, 2 runs (72 to 78 atoms): 153 to 168 s each on 16 vCPUs (AMD EPYC, Intel Xeon 6975P-C).", "RPBE single point in our DFT code, with a search for lower electronic states, 2 runs (72 to 78 atoms): 80 to 117 s each on 16 vCPUs (AMD EPYC).", "HSE06-D3(BJ) single point in our DFT code, with a search for lower electronic states (78 atoms): 23 s on one H100.", "rev-vdW-DF2 single point of a molecule in our DFT code, with a search for lower electronic states (6 atoms): 13 s on 8 vCPUs (AMD EPYC).", "RPBE single point of a molecule in our DFT code, with a search for lower electronic states (6 atoms): 7 s on 8 vCPUs (AMD EPYC).", "HSE06-D3(BJ) single point of a molecule in our DFT code, with a search for lower electronic states (6 atoms): 14 s on 8 vCPUs (AMD EPYC).", "HSE06-D3(BJ) single point in our DFT code, with a search for lower electronic states (72 atoms): 1,197 s on 16 vCPUs (AMD EPYC 9755).", "rev-vdW-DF2 single points on 3 structures in our DFT code, with a search for lower electronic states (78 atoms): 403 s on 16 vCPUs (AMD EPYC).", "RPBE single points on 3 structures in our DFT code, with a search for lower electronic states (78 atoms): 330 s on 16 vCPUs (AMD EPYC).", "HSE06-D3(BJ) single points on 3 structures in our DFT code, with a search for lower electronic states (78 atoms): 67 s on one H100.", "r²SCAN+rVV10 force constants by finite differences in our DFT code, 4 runs (72 to 78 atoms): 971 to 3,208 s each on 16 vCPUs (AMD EPYC, Intel Xeon).", "r²SCAN+rVV10 force constants by finite differences in our DFT code (6 atoms): 66 s on 8 vCPUs (AMD EPYC)."]}